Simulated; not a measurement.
{"material": "amorphous SiO₂/largely crystalline HfO₂ with an oxide layer of Ge, at 3.6×10¹⁴ cations/cm²", "family": "thinner and thicker dipole layers between amorphous silica and largely crystalline hafnia", "design": {"dopant": "Ge", "codopant": null, "share": 50, "cations": 4}, "added_cations_1e14_per_cm2": {"Ge": 3.63}, "method": "Learned potentials made this structure. NEP89 quenched the two films, and PET-MAD relaxed them, and then, with every mass set to 25 u, melted the middle of the stack at 5000 K, held it at 3200 K for 4.5 ps, cooled it to 1400 K in 9 ps and then to 100 K, and relaxed it. r²SCAN at 500 eV (PAW, Γ point, dipole correction) then relaxed it for up to 12 steps, towards 0.12 eV/Å. Atoms tagged 0 stayed where the potentials put them, and those tagged 2 moved as one body. The undoped stacks' and crystalline oxides' values were calculated beforehand in the DFT code, with the same PAW files. A threshold shift is the vacuum step of a blank, which is the same stack with a layer of HfO₂, less this stack's. The blank's layer has as many cations as this one. What HSE06 adds to the blank is taken from a blank with eight. No cell was tested for whether bonds still join the silica to the hafnia.", "check_against_measurements": "At this dose the method failed its check. With La, Al and Y, mean shifts from the blank were 0.165 V off, where predicting no shift gives 0.166, though the three came out in the measured order. From the stack with no layer, which wasn't the check's zero, they were 0.05 V off. The measured values were interpolated or scaled from other doses, and the other elements and quantities are unchecked at this one. No measured shift was compared for Ge.", "limits": "There is no silicon channel, gate metal or fixed charge, and the layer was put at the interface by hand. The potentials have no explicit long-range electrostatics. PET-MAD's energies favour large dipoles more than r²SCAN's do, so it probably exaggerates differences between layers. The slab's free faces can set its gap. The melt's height is fixed by an assumed volume for each oxide, which the added thickness mostly repeats.", "note": "This is one small glass. Its step scatters from glass to glass by 0.6 to 1.2 V, depending on the layer, so only the mean of many is a prediction. A state's shares are as the DFT code divides it among the atoms, and another division would give other shares.", "zero_of_the_shifts": "The blank only adds HfO₂ to HfO₂, which should shift nothing, yet its vacuum step lies 0.21 ± 0.05 V from that of the stack with no layer, for an unknown cause. So the zero of these shifts is unsure by about that much, and those from the blank were mostly more negative than the measured ones.", "threshold_shift_of_all_cells_V": {"mean": 0.013, "standard_error": 0.075, "cells": 125, "mean_from_the_stack_with_no_layer": 0.232}, "r2SCAN": {"vacuum_step_hafnia_less_silica_eV": -2.071, "slab_gap_eV": 4.356, "highest_filled_state_shares": {"O": 0.96, "Si": 0.04, "Hf": 0.0, "Ge": 0.0}, "lowest_empty_state_shares": {"O": 0.46, "Si": 0.0, "Hf": 0.46, "Ge": 0.07}, "threshold_shift_V": 1.407, "largest_force_left_eV_per_angstrom": 0.112, "dopants": {"Ge": {"effective_coordination_number": 4.42, "oxygen_bond_angstrom": 1.789, "share_of_its_oxygens_on_Si": 0.25, "share_of_its_oxygens_on_Hf": 0.69}}, "Si_O_Si_bridges": 44, "oxygens_on_one_Si": 8, "O_O_bonds": 0}, "structure_from_the_learned_potentials": {"cell_angstrom": [10.5, 10.5, 28.0], "elements": "O Si Si O Si Si O O O O O O O O Si Si O Si O O Si O Si O O O O O O O O O Si Si Si Si O Si O O O O O O O O O Si Si Si O O Si O Si Si Si O O Si O Si O O O O O O O O Si O O O O Hf O Hf Hf O O Hf O O Hf O O O O O O O O O Hf O O O O Hf Hf O Hf Hf Hf O O Hf O Hf O O Hf Hf Hf O Hf O Hf Hf O Hf O O O O O O O O O O O O Hf O O Hf O O Hf Hf O O O O O Ge Ge O O Ge O O O Ge", "tags": "001111010100100111101010100001111000001110011111100001000101111000001001212112212111211222221112121212211222212222211212111111122121111222211212111111111111", "positions_angstrom": [[3.792, 8.636, 7.804], [7.759, 6.128, 6.07], [9.973, 1.113, 9.629], [2.94, 5.371, 14.311], [0.429, 8.575, 9.189], [3.204, 8.965, 10.549], [2.529, 9.743, 5.874], [4.274, 5.099, 10.021], [0.84, 8.974, 7.678], [9.844, 7.323, 9.218], [9.82, 1.981, 8.206], [0.315, 0.647, 6.186], [1.828, 8.253, 10.006], [5.934, 2.507, 5.78], [5.158, 8.145, 8.545], [2.087, 6.733, 14.206], [7.928, 3.048, 11.799], [3.16, 1.246, 9.204], [1.049, 4.384, 11.339], [5.305, 6.587, 8.162], [1.64, 2.858, 11.14], [7.894, 6.068, 7.682], [5.427, 4.307, 10.871], [7.062, 10.428, 5.734], [6.087, 3.264, 9.793], [6.581, 5.103, 5.622], [7.075, 1.338, 7.932], [5.059, 8.904, 5.497], [7.426, 7.683, 5.662], [4.686, 8.399, 10.064], [3.309, 8.759, 12.129], [4.801, 3.743, 12.233], [8.154, 4.594, 11.288], [0.003, 4.905, 6.209], [1.467, 10.311, 6.959], [2.9, 5.617, 6.004], [6.392, 8.9, 7.802], [5.436, 4.038, 6.088], [1.218, 6.59, 12.792], [3.26, 7.914, 14.483], [8.601, 1.026, 10.427], [0.161, 3.307, 6.056], [8.515, 2.015, 5.883], [6.679, 5.278, 11.292], [2.237, 2.504, 12.59], [0.456, 1.908, 10.626], [2.78, 2.642, 9.962], [7.53, 1.455, 11.534], [6.048, 1.746, 9.18], [7.073, 1.446, 6.314], [10.377, 5.223, 7.808], [4.625, 1.343, 8.512], [3.629, 8.592, 6.168], [8.763, 4.806, 9.795], [6.535, 8.962, 6.163], [9.963, 1.967, 6.586], [4.356, 5.309, 8.427], [0.259, 4.449, 13.96], [9.2, 5.596, 5.488], [0.322, 5.248, 12.518], [3.125, 0.053, 10.282], [3.609, 9.27, 13.611], [10.359, 10.028, 9.65], [1.372, 5.433, 5.536], [4.016, 4.548, 5.416], [2.956, 5.472, 7.629], [5.168, 4.098, 7.703], [2.117, 0.875, 8.033], [9.356, 8.752, 17.013], [3.246, 7.139, 5.596], [9.157, 5.873, 8.661], [6.207, 1.014, 10.642], [4.314, 7.401, 22.584], [9.834, 1.64, 17.473], [0.817, 10.216, 22.539], [2.687, 10.412, 18.427], [4.238, 8.999, 18.815], [0.816, 3.596, 21.049], [4.317, 8.847, 21.062], [9.227, 5.419, 12.202], [6.068, 5.011, 20.567], [4.055, 2.555, 17.222], [8.772, 6.17, 15.424], [2.028, 1.724, 18.172], [4.316, 3.595, 21.051], [6.102, 8.904, 16.977], [2.48, 10.409, 13.945], [6.068, 10.26, 20.577], [0.815, 4.961, 22.524], [7.814, 10.215, 22.538], [7.818, 4.962, 22.524], [2.566, 5.009, 20.568], [7.804, 9.119, 19.043], [7.517, 8.751, 14.676], [4.566, 7.579, 17.234], [7.814, 2.157, 22.58], [1.585, 9.768, 16.625], [7.814, 7.402, 22.582], [0.813, 9.335, 18.9], [6.065, 6.257, 22.154], [7.696, 7.592, 16.304], [4.314, 2.155, 22.582], [0.816, 8.849, 21.064], [6.072, 10.252, 18.496], [7.759, 2.299, 16.7], [2.567, 2.481, 20.766], [9.566, 7.734, 20.772], [7.816, 8.848, 21.063], [9.565, 10.261, 20.582], [6.18, 5.012, 18.322], [6.065, 7.734, 20.771], [2.565, 10.262, 20.579], [9.565, 6.256, 22.154], [9.564, 1.014, 22.163], [2.566, 6.257, 22.154], [0.746, 3.839, 18.927], [9.513, 5.137, 18.52], [0.816, 2.157, 22.578], [9.37, 10.278, 18.45], [6.065, 1.01, 22.161], [4.53, 6.282, 18.705], [0.762, 7.931, 17.029], [5.956, 6.302, 16.566], [4.167, 2.684, 15.206], [0.576, 6.431, 18.416], [7.929, 6.307, 18.129], [6.039, 3.333, 17.112], [9.565, 2.482, 20.768], [4.32, 10.213, 22.536], [5.079, 9.856, 13.892], [4.317, 4.961, 22.524], [2.655, 7.06, 17.242], [7.901, 3.824, 18.855], [6.935, 0.868, 15.646], [3.475, 3.588, 13.678], [9.567, 5.009, 20.566], [6.064, 2.482, 20.768], [7.814, 3.596, 21.049], [2.566, 7.735, 20.772], [2.428, 3.955, 17.032], [2.556, 5.329, 18.474], [2.566, 1.012, 22.162], [4.573, 1.098, 18.648], [0.816, 7.402, 22.583], [10.168, 4.191, 16.743], [7.469, 0.628, 12.917], [0.928, 7.082, 15.281], [0.841, 2.762, 17.277], [2.206, 0.552, 15.519], [4.246, 3.88, 18.883], [7.623, 0.978, 18.293], [6.756, 10.261, 14.281], [3.658, 0.515, 16.53], [1.262, 2.01, 15.599], [8.305, 3.347, 15.101], [9.468, 4.613, 15.119]]}, "structure_after_r2SCAN": {"cell_angstrom": [10.5, 10.5, 28.0], "elements": "O Si Si O Si Si O O O O O O O O Si Si O Si O O Si O Si O O O O O O O O O Si Si Si Si O Si O O O O O O O O O Si Si Si O O Si O Si Si Si O O Si O Si O O O O O O O O Si O O O O Hf O Hf Hf O O Hf O O Hf O O O O O O O O O Hf O O O O Hf Hf O Hf Hf Hf O O Hf O Hf O O Hf Hf Hf O Hf O Hf Hf O Hf O O O O O O O O O O O O Hf O O Hf O O Hf Hf O O O O O Ge Ge O O Ge O O O Ge", "tags": "001111010100100111101010100001111000001110011111100001000101111000001001212112212111211222221112121212211222212222211212111111122121111222211212111111111111", "positions_angstrom": [[3.792, 8.636, 7.804], [7.759, 6.128, 6.07], [9.956, 1.086, 9.612], [2.977, 5.236, 14.27], [0.419, 8.561, 9.176], [3.194, 8.924, 10.519], [2.529, 9.743, 5.874], [4.282, 5.076, 10.022], [0.84, 8.974, 7.678], [9.832, 7.317, 9.219], [9.82, 1.981, 8.206], [0.315, 0.647, 6.186], [1.817, 8.223, 9.978], [5.934, 2.507, 5.78], [5.158, 8.145, 8.545], [2.107, 6.584, 14.151], [7.926, 3.006, 11.798], [3.167, 1.215, 9.2], [1.043, 4.318, 11.274], [5.305, 6.587, 8.162], [1.633, 2.797, 11.106], [7.894, 6.068, 7.682], [5.442, 4.275, 10.849], [7.062, 10.428, 5.734], [6.124, 3.254, 9.77], [6.581, 5.103, 5.622], [7.075, 1.338, 7.932], [5.059, 8.904, 5.497], [7.426, 7.683, 5.662], [4.694, 8.394, 10.059], [3.289, 8.612, 12.082], [4.834, 3.649, 12.194], [8.151, 4.552, 11.273], [0.003, 4.905, 6.209], [1.467, 10.311, 6.959], [2.9, 5.617, 6.004], [6.392, 8.9, 7.802], [5.436, 4.038, 6.088], [1.246, 6.472, 12.744], [3.262, 7.776, 14.446], [8.576, 1.011, 10.397], [0.161, 3.307, 6.056], [8.515, 2.015, 5.883], [6.682, 5.246, 11.297], [2.231, 2.43, 12.552], [0.448, 1.841, 10.624], [2.778, 2.609, 9.946], [7.519, 1.414, 11.521], [6.051, 1.734, 9.172], [7.073, 1.446, 6.314], [10.377, 5.223, 7.808], [4.625, 1.343, 8.512], [3.629, 8.592, 6.168], [8.758, 4.795, 9.787], [6.535, 8.962, 6.163], [9.963, 1.967, 6.586], [4.356, 5.309, 8.427], [0.281, 4.284, 13.876], [9.2, 5.596, 5.488], [0.328, 5.148, 12.471], [3.125, 0.019, 10.283], [3.616, 9.117, 13.549], [10.335, 10.002, 9.643], [1.372, 5.433, 5.536], [4.016, 4.548, 5.416], [2.956, 5.472, 7.629], [5.168, 4.098, 7.703], [2.117, 0.875, 8.033], [9.363, 8.501, 16.911], [3.246, 7.139, 5.596], [9.157, 5.873, 8.661], [6.186, 1.0, 10.638], [4.322, 7.142, 22.469], [9.834, 1.413, 17.392], [0.824, 9.956, 22.424], [2.699, 10.181, 18.318], [4.253, 8.751, 18.705], [0.824, 3.336, 20.934], [4.324, 8.588, 20.947], [9.233, 5.356, 12.197], [6.076, 4.751, 20.452], [4.066, 2.321, 17.116], [8.761, 5.934, 15.316], [2.022, 1.481, 18.086], [4.323, 3.335, 20.936], [6.11, 8.647, 16.875], [2.479, 10.251, 13.852], [6.076, 10.001, 20.462], [0.823, 4.702, 22.409], [7.821, 9.955, 22.423], [7.826, 4.702, 22.409], [2.574, 4.75, 20.453], [7.811, 8.87, 18.926], [7.539, 8.599, 14.586], [4.57, 7.331, 17.117], [7.821, 1.898, 22.465], [1.575, 9.551, 16.531], [7.821, 7.142, 22.468], [0.819, 9.08, 18.797], [6.072, 5.998, 22.039], [7.705, 7.372, 16.176], [4.321, 1.896, 22.467], [0.824, 8.589, 20.949], [6.081, 10.009, 18.378], [7.767, 2.078, 16.646], [2.574, 2.221, 20.652], [9.574, 7.475, 20.657], [7.823, 8.589, 20.948], [9.572, 10.002, 20.467], [6.192, 4.784, 18.202], [6.072, 7.475, 20.656], [2.573, 10.002, 20.465], [9.572, 5.996, 22.039], [9.572, 0.754, 22.048], [2.573, 5.997, 22.039], [0.742, 3.588, 18.823], [9.521, 4.91, 18.412], [0.823, 1.898, 22.464], [9.373, 10.033, 18.344], [6.073, 0.75, 22.046], [4.549, 6.038, 18.589], [0.771, 7.704, 16.969], [5.969, 6.059, 16.452], [4.174, 2.481, 15.114], [0.588, 6.192, 18.35], [7.937, 6.071, 18.025], [6.036, 3.107, 17.02], [9.572, 2.223, 20.653], [4.327, 9.954, 22.421], [5.089, 9.692, 13.822], [4.324, 4.701, 22.409], [2.657, 6.825, 17.172], [7.916, 3.574, 18.727], [6.892, 0.652, 15.622], [3.512, 3.457, 13.622], [9.574, 4.75, 20.452], [6.071, 2.222, 20.653], [7.822, 3.337, 20.934], [2.574, 7.476, 20.657], [2.441, 3.727, 16.939], [2.568, 5.092, 18.374], [2.573, 0.752, 22.047], [4.58, 0.851, 18.542], [0.823, 7.142, 22.468], [10.198, 3.981, 16.642], [7.472, 0.549, 12.891], [0.932, 6.873, 15.222], [0.839, 2.529, 17.19], [2.186, 0.348, 15.433], [4.251, 3.64, 18.782], [7.636, 0.733, 18.214], [6.762, 10.105, 14.204], [3.655, 0.297, 16.422], [1.241, 1.798, 15.524], [8.332, 3.1, 15.037], [9.479, 4.383, 15.024]]}, "run_times": ["melt and quench of 2 cells with the learned potential PET-MAD, 64 runs (156 atoms): 2,518 to 5,607 s each on 4 vCPUs (AMD EPYC, Intel Xeon).", "r²SCAN relaxation, 128 runs (156 atoms): 89 to 1,239 s each on 16 vCPUs (AMD EPYC, Intel Xeon).", "HSE06 single point, 3 runs (156 atoms): 444 to 1,556 s each on 16 vCPUs (AMD EPYC, Intel Xeon)."]}